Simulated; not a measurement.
{"formula": "RhGeTe3", "space_group": "R-3", "property": "point defect", "of": {"defect": "O on Te's site"}, "method": {"name": "HSE06 supercell at one k-point, with the atoms held where r²SCAN+rVV10 left them after a search in PBEsol, and corrected for its size", "program": "VASP 6.6.1, with our DFT code for the band gap and the permittivities, and pydefect 0.10.1 for the correction"}, "notes": ["Charges from +2 to −2 were calculated, in a supercell of 50 atoms whose images lie 10.3 Å apart. There, at one mean-value k-point, away from Γ, VASP relaxed 17 defect structures with PBEsol, and then, with r²SCAN+rVV10, the best at each charge that the defect held. A relaxation stops, often at its first step in the second functional, once it is predicted to gain under 4 meV more in the first or 8 meV in the second, and that gain is counted. One that runs out of steps may have up to 50 meV left. The size correction (after Kumagai and Oba) uses a static permittivity of 12 to 21 by axis.", "An electron that might trap itself beside it wasn't sought. Only the nearest neighbours are listed, so longer bonds may be left out.", "The remaining notes are on the crystal's structure and ground state.", "With spin–orbit coupling a gap in r²SCAN+rVV10 is usually too narrow, so it needn't be nearer the real one than the gap without."], "caution": "The crystal's structure or ground state is in some doubt; see the notes after the results.", "values": {"host_band_gap_eV": 0.6, "stable_charges": [0], "transition_levels": []}, "structure": {"cell": {"a": 6.815, "c": 19.986}, "sites": [["Rh", "6c", 0, 0, 0.1652], ["Ge", "6c", 0, 0, 0.4403], ["Te", "18f", 0.0042, 0.3801, 0.4192]], "relaxed_in": "r²SCAN+rVV10", "starting_structure": "a calculated one from the Alexandria database"}, "ground_state": {"method": "r²SCAN+rVV10", "program": "our DFT code", "energy_above_hull_meV_per_atom": 26, "magnetic_order": "none"}, "notes_on_the_results": {"notes": ["VASP then ran HSE06 on three of the defect's structures and on the perfect cell, with the atoms held. Those are the states that were stable in r²SCAN or might become so, and the hybrid hasn't tested any other charge. The valence-band top is the perfect cell's highest level, moved by r²SCAN's step from its k-point to the true top, and the gap of 0.6 eV is HSE06's by our DFT code. These values leave out spin–orbit coupling, which narrows the ground state's gap by 0.20 eV.", "The defect is neutral at every Fermi level, with no level found in the gap. No positive state was found to be stable in the gap. No negative state was found to be stable in the gap (though −1 misses by under 0.01 eV).", "Counting from the valence-band top, the study from r²SCAN+rVV10's energies, in the same gap, has (0/−1) at 0.41 eV.", "At a charge of 0, it has 1 Ge at 1.81 Å and 2 Rh at 2.33 Å, where Te had 1 Ge at 2.61 Å and 2 Rh at 2.68 Å, and lies 0.8 Å off the site, and 2 Ge atoms have moved 0.8 to 1.0 Å off their sites.", "The remaining notes are on the crystal's structure and ground state.", "In r²SCAN+rVV10, a gap as narrow as this crystal's is often half the real one, or less."], "on_the_method": {"known_error": "This sort of defect wasn't checked systematically, but donors' levels deeper than 0.1 eV were 0.3 eV from measured ones on average, and anion vacancies' 0.5 eV."}}, "run_times": {"this_property": ["Our DFT code, r²SCAN single point, 2 runs (10 atoms): 9 s (50 k-points) and 17 s (196 k-points) on 4 vCPUs (AMD EPYC).", "Our DFT code, r²SCAN single point with band energies (10 atoms, 98 k-points, bands at 91 k-points): 9 s on 16 vCPUs (AMD EPYC).", "Our DFT code, r²SCAN single point with band energies, 4 runs (10 atoms, 98 k-points): from 13 s (bands at 15 k-points) to 21 s (bands at 45 k-points) on 4 vCPUs (AMD EPYC), summing to 65 s.", "Our DFT code, HSE06 single point with band energies (10 atoms, 4×4×4 k-mesh, bands at 3 k-points): 2.5 min on 16 vCPUs (Intel Xeon).", "Our DFT code, HSE06 single point (10 atoms, 4×4×4 k-mesh): 84 s on 16 vCPUs (Intel Xeon).", "Our DFT code, r²SCAN single point with band energies (10 atoms, 81 k-points, bands at 4 k-points): 15 s on 4 vCPUs (Intel Xeon).", "Our DFT code, r²SCAN DFPT Γ-point phonons, permittivity and Born charges with their ground state (10 atoms, 196 k-points, further k-points of its own for the field's response): 5.4 min on 16 vCPUs (Intel Xeon).", "pydefect, finite-size charge corrections, 18 runs: 2 s each on 4 vCPUs, summing to 36 s.", "Its runs, timed or not, include those on the perfect crystal, and the semilocal search for the defect's structures."]}}